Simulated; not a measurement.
{"formula": "C22H40N6NiO2", "space_group": "P-1", "property": "orbital make-up of the electronic states", "method": {"name": "r²SCAN+rVV10, with Löwdin's projections of the states", "program": "our DFT code", "known_error": "In our tests on 61 crystals, our DFT code and VASP agreed within 0.05 eV on a centre and 1 point on a share nine times in ten, but another choice of orbitals often changes a share by 10 to 60% of itself, and typically moves a centre by 0.1 eV, or by 0.3 for an early metal's d and 0.7 for a metal's p."}, "notes": ["Our DFT code projects the states on free atoms' orbitals, made orthogonal by Löwdin's method, and our own script averages over energy, so counts and shares are approximate.", "A shell's centre is the mean energy of the middle 80% of its filled states, over all its element's atoms, and its marks are the means around their 10% and 90% points. Its count includes its share of the bonds, so a formally empty shell has one too.", "Energies are from the valence-band top, and states are counted down to −12 eV. A shell may have gaps between its marks, so its centre is a mean and needn't be a level. Weight in a distant band can pull a mark far out, and the centre too.", "The shares of the highest filled and the lowest empty state are means over any states that are degenerate with them. Those within 0.3 eV can differ, since a flatter band nearby can outweigh that state.", "The rest of the states lies in shells that aren't named, such as most elements' outer s, or in no orbital, as between the atoms. Most metals' empty p shells aren't projected on, so their neighbours' counts and shares take in part of that weight.", "The remaining notes are on the crystal's structure and ground state.", "Without a U, the gap in r²SCAN+rVV10 of a compound with moments on an open d shell can be several times too narrow.", "r²SCAN+rVV10 can choose the wrong magnetic order, or give one to a crystal that really has none."], "caution": "Some of these results are doubtful; see the notes after them.", "values": {"filled_shells": {"N 2p": {"electrons_per_atom": 3.8, "centre_eV": -5.21, "lower_mark_eV": -9.5, "upper_mark_eV": -1.7}, "H 1s": {"electrons_per_atom": 0.7, "centre_eV": -6.25, "lower_mark_eV": -10.5, "upper_mark_eV": -3.8}, "Ni 3d": {"electrons_per_atom": 8.3, "centre_eV": -1.83, "lower_mark_eV": -4.7, "upper_mark_eV": -0.7}, "C 2p": {"electrons_per_atom": 2.8, "centre_eV": -6.13, "lower_mark_eV": -9.4, "upper_mark_eV": -3.8}, "O 2p": {"electrons_per_atom": 4.7, "centre_eV": -5.14, "lower_mark_eV": -8.1, "upper_mark_eV": -1.7}}, "shares_within_0.3_eV_of_the_valence_band_top_percent": {"N 2p": 44, "Ni 3d": 36, "C 2p": 6, "H 1s": 6, "the rest": 7}, "shares_within_0.3_eV_of_the_conduction_band_bottom_percent": {"Ni 3d": 74, "N 2p": 11, "C 2p": 3, "H 1s": 3, "O 2p": 1, "the rest": 8}, "shares_of_the_highest_filled_state_percent": {"N 2p": 44, "Ni 3d": 36, "C 2p": 7, "H 1s": 6, "the rest": 7}, "shares_of_the_lowest_empty_state_percent": {"Ni 3d": 78, "N 2p": 7, "C 2p": 3, "O 2p": 1, "H 1s": 1, "the rest": 10}, "other_spins_edge_below_the_valence_band_top_eV": 0.77, "other_spins_edge_above_the_conduction_band_bottom_eV": 0.52, "top_and_bottom_have_opposite_spins": true}, "structure": {"cell": {"a": 8.218, "b": 8.478, "c": 8.984, "alpha": 68.54, "beta": 71.72, "gamma": 77.06}, "sites": [["N", "2i", 0.0634, 0.0292, 0.7507], ["N", "2i", 0.1902, 0.7872, 0.0109], ["N", "2i", 0.1956, 0.1381, 0.9702], ["H", "2i", 0.0332, 0.0239, 0.2553], ["H", "2i", 0.0649, 0.4151, 0.848], ["H", "2i", 0.0358, 0.4211, 0.2974], ["H", "2i", 0.0954, 0.2187, 0.514], ["H", "2i", 0.1169, 0.4461, 0.0853], ["H", "2i", 0.1159, 0.6912, 0.8627], ["H", "2i", 0.1518, 0.2653, 0.6665], ["H", "2i", 0.1369, 0.5831, 0.4215], ["H", "2i", 0.159, 0.8336, 0.5489], ["H", "2i", 0.2195, 0.7767, 0.3003], ["H", "2i", 0.2725, 1.0132, 0.4462], ["H", "2i", 0.2929, 0.8412, 1.0038], ["H", "2i", 0.3067, 0.566, 0.161], ["H", "2i", 0.3292, 0.9871, 0.7129], ["H", "2i", 0.3266, 0.5367, 0.6578], ["H", "2i", 0.3878, 0.5099, 0.9195], ["H", "2i", 0.4603, 0.7556, 0.3949], ["H", "2i", 0.4509, 0.4808, 0.3663], ["H", "2i", 0.4581, 0.1661, 0.4901], ["H", "2i", 0.499, 0.6907, 0.8212], ["Ni", "1a", 0, 0, 0], ["C", "2i", 0.0571, 0.2086, 0.6455], ["C", "2i", 0.0588, 0.5158, 0.174], ["C", "2i", 0.1243, 0.6966, 0.3146], ["C", "2i", 0.1771, 0.6364, 0.1628], ["C", "2i", 0.2253, 0.7505, 0.8546], ["C", "2i", 0.2284, 0.921, 0.7133], ["C", "2i", 0.2671, 0.8914, 0.5471], ["C", "2i", 0.3378, 0.168, 0.9466], ["C", "2i", 0.3927, 0.6323, 0.8204], ["C", "2i", 0.4283, 0.6035, 0.6546], ["C", "2i", 0.4347, 0.7732, 0.5152], ["O", "2i", 0.4804, 0.2037, 0.9211]], "relaxed_in": "r²SCAN+rVV10", "starting_structure": "a measured one from the Crystallography Open Database"}, "ground_state": {"method": "r²SCAN+rVV10", "program": "our DFT code", "energy_above_hull_meV_per_atom": 91, "magnetic_order": "ferromagnetic", "kind_of_order_is_decided_in_this_method": false}, "notes_on_the_results": {"notes": ["What a shell has below the lowest energy that is counted, as in the 2s bands of N, O and F, is left out, so its count can be short. That limit may run through a band here, so the marks and centres of H 1s may depend on it.", "The remaining notes are on the crystal's structure and ground state.", "Its volume ends 5% smaller than in the measured structure from which it began. The calculation leaves out thermal and zero-point expansion.", "The magnetic order is undecided, since the lowest states are too close to rank with confidence. The spins lie 8.2 Å or more apart and hardly couple, so they would be paramagnetic at all but the lowest temperatures."]}, "run_times": {"this_property": ["Our DFT code, r²SCAN+rVV10 single point with density of states (71 atoms, 48 k-points, 7×7×7 k-mesh for the density of states, spin-polarised): 6.9 min on 16 vCPUs (AMD EPYC)."]}}